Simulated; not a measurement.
{"material": "amorphous Ta₆₂Nb₂₄La₁₄ oxide", "nominal_atomic_percent": {"La": 4.17, "Nb": 7.14, "O": 70.24, "Ta": 18.45}, "how_its_cells_were_made": "The learned potential PET-MAD-S 1.6 cooled 6 melts of about 101 atoms (starting temperature 4100 to 4400 K) at 89 to 96 K/ps, with its pressure corrected to DFT's, to 45% of their starting temperature, and then to 300 K in a few ps. VASP, in r²SCAN+rVV10 without spin, then relaxed each glass's atoms and volume at 0 K. Springs kept the hot anions from pairing. So fast a quench leaves more disorder than a real glass has, and the composition may really crystallise or unmix.", "cell": "Number 4 of 6. One cell's values scatter about the glass's.", "atoms_in_the_cell": {"La": 4, "Nb": 8, "O": 71, "Ta": 18}, "structure": {"method": "A learned potential's quench, last relaxed in r²SCAN+rVV10 by our DFT code.", "cubic_cell_side_angstrom": 11.365, "positions_angstrom": {"La": [[10.9, 6.21, 6.67], [11.07, 2.85, 8.98], [3.08, 8.14, 6.69], [6.04, 7.86, 9.35]], "Nb": [[4.26, 10.78, 3.97], [0.8, 7.76, 3.92], [2.48, 9.56, 1.24], [4.48, 2.06, 7.78], [4.26, 6.48, 3.28], [5.28, 5.23, 6.63], [5.18, 2.94, 4.01], [9.85, 1.89, 1.46]], "O": [[5.5, 1.42, 11.01], [0.23, 2.55, 6.01], [2.5, 2.89, 4.11], [10.07, 3.71, 1.76], [10.48, 9.08, 3.46], [6.85, 3.34, 3.32], [5.45, 8.56, 7.03], [1.58, 9.81, 10.55], [1.09, 0.68, 9.31], [8.1, 5.08, 1.18], [1.47, 9.44, 3.07], [4.14, 3.57, 8.72], [3.33, 4.83, 6.52], [2.43, 5.35, 10.46], [9.89, 11.26, 1.81], [4.47, 6.21, 8.24], [0.42, 1.64, 2.56], [2.12, 7.87, 0.67], [3.72, 10.61, 0.14], [9.18, 7.91, 10.41], [9.61, 4.48, 10.3], [6.19, 8.77, 0.2], [5.32, 6.5, 5.35], [2.65, 1.66, 0.55], [7.54, 11.35, 9.43], [10.99, 1.72, 11.23], [8.75, 2.23, 8.89], [9.67, 4.49, 7.74], [0.94, 10.84, 1.24], [3.12, 2.07, 6.54], [1.63, 4.04, 1.49], [6.79, 3.5, 9.87], [1.06, 5.09, 5.29], [0.93, 6.43, 2.56], [5.44, 3.38, 5.95], [9.53, 10.84, 7.78], [10.75, 0.36, 4.53], [8.24, 1.81, 0.43], [10.62, 8.13, 8.02], [5.01, 1.08, 4.53], [3.95, 8.97, 9.16], [5.83, 9.57, 4.36], [3.92, 0.59, 8.81], [1.45, 3.93, 7.94], [6.96, 5.23, 7.53], [9.73, 4.01, 4.45], [3.07, 0.22, 2.64], [1.99, 9.97, 7.64], [7.87, 9.08, 2.6], [11.25, 6.08, 0.05], [6.36, 1.66, 8.0], [9.46, 7.13, 1.68], [8.08, 5.93, 3.66], [0.91, 8.04, 5.71], [4.02, 9.14, 2.4], [9.01, 1.97, 3.22], [7.14, 10.97, 6.34], [4.45, 4.65, 3.79], [2.86, 7.32, 4.2], [7.8, 8.74, 7.98], [1.73, 6.6, 7.99], [3.27, 10.19, 5.28], [4.32, 2.42, 2.27], [10.46, 6.85, 4.37], [8.79, 1.86, 6.23], [8.16, 8.14, 5.21], [10.15, 10.4, 10.26], [7.71, 6.04, 9.96], [5.64, 11.09, 2.03], [5.82, 7.31, 2.64], [3.48, 6.03, 1.72]], "Ta": [[1.9, 3.57, 5.83], [7.21, 1.69, 10.23], [6.81, 9.16, 5.98], [9.27, 6.17, 11.36], [8.95, 7.65, 3.43], [4.38, 0.84, 1.01], [2.81, 10.42, 9.16], [2.77, 5.22, 8.63], [2.11, 2.44, 2.23], [10.05, 2.18, 4.93], [6.12, 9.11, 1.97], [8.15, 4.49, 8.94], [0.28, 11.28, 10.78], [1.58, 5.92, 0.85], [11.23, 10.78, 2.99], [8.5, 4.28, 2.89], [8.12, 0.65, 7.61], [9.44, 9.11, 8.91]]}}, "density": {"method": "The volume that VASP's r²SCAN+rVV10 gave after the learned potential's quench.", "known_error": "It was 4% from the measured density (root mean square) in 45 oxide glasses and dense films.", "g_per_cm3": 6.44}, "thermal_conductivity": {"method": "Calculated by the harmonic theory of Allen and Feldman, in r²SCAN+rVV10 without spin, by our plane-wave PAW DFT code. That relaxed the cell's atoms again at its volume, to 0.003 eV/Å, and found its force constants by perturbation theory, at 500 eV and Γ. They were interpolated to 4×4×4 wavevectors, with the long-ranged forces of the Born charges. A mode's diffusivity sums its couplings to the others by the heat flux, and we gave that sum's delta function a Gaussian's standard deviation of 1 meV, which is four spacings of the lower half of the modes. The modes have Bose–Einstein statistics, and the structure is frozen at every temperature. Anharmonicity, the long free paths of sound waves, any electrons' heat and a film's interfaces are left out.", "known_error": "It usually reads low, and it failed its check on films. For about 55 bulk oxide glasses at room temperature, it gave a median 0.8 of the measured value, and 0.65 to 1.1 for eight in ten. About a quarter of those were measured as diffusivities, which we multiplied by our own heat capacities. For 19 oxide and nitride films the median was 0.8 too, but that range was 0.5 to 1.6, and it predicted the changes between one laboratory's films no better than assuming none. In–Zn and In–Ga–Zn oxides read 0.45 to 0.75, and no oxide of Hf or Zr could be checked. Other temperatures are nearly unchecked, and the cold values can be much lower still, as Si₃N₄'s was at 100 K.", "at_300_k_w_per_m_k": 0.664, "along_x_y_and_z_at_300_k_w_per_m_k": [0.628, 0.709, 0.656], "by_temperature_w_per_m_k": {"100 K": 0.352, "150 K": 0.471, "200 K": 0.556, "250 K": 0.618, "300 K": 0.664, "400 K": 0.725, "500 K": 0.76, "600 K": 0.782}}, "dielectric_response": {"method": "Perturbation theory in r²SCAN+rVV10 by our DFT code, on a shifted 2×2×2 mesh, with the ions' part from the harmonic modes at Γ. One soft mode can dominate that part in a cell.", "known_error": "These weren't themselves checked against measurements. In 356 oxide cells both constants were a median 2% above those of a method in VASP, whose static constant erred by about 25% against measured oxides. That one was 1.6 to 1.8 times too high for five of nine films with much La or Zr, and only 0.4 to 0.6 of the four highest measured constants, those of Nb₂O₅, SrTa₂O₆, LaLuO₃ and a bismuth borate.", "electronic_dielectric_constant": 4.25, "static_dielectric_constant": 21.6, "mean_born_charges_e": {"La": 4.6, "Nb": 5.79, "O": -2.47, "Ta": 6.16}}, "run_times": ["r²SCAN+rVV10 relaxation, perturbation theory with a field and Allen–Feldman sums in our DFT code (101 atoms): 683 s on 16 vCPUs (AMD EPYC)."]}